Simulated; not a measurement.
{"formula": "KCaF3", "space_group": "Pnma", "property": "point defect", "of": {"defect": "Nd on Ca's site"}, "method": {"name": "r²SCAN supercell at one k-point, searched from several starting structures in PBEsol, corrected for its size, and set against HSE06's band edges, with the 4f electrons of Nd held in the core, as many as Nd³⁺ has", "program": "VASP 6.6.1, with our DFT code for the band edges and the permittivity, and pydefect 0.10.1 for the correction", "known_error": "This sort of defect wasn't checked systematically, but donors' levels deeper than 0.1 eV were 0.4 eV from measured ones on average, and anion vacancies' 0.6 eV; any level at which the 4f shell of Nd gains or loses an electron is missing, and so is any charge that needs one; formation energies were 0.5 eV off for Schottky and Frenkel pairs, nearly all in halides, and a like calculation of neutral oxygen vacancies was 0.8 eV off."}, "notes": ["Charges from +1 to −1 were calculated, in a supercell of 80 atoms whose images lie 12.2 Å apart. There, at one mean-value k-point, away from Γ, VASP relaxed twelve defect structures with PBEsol, and then, with r²SCAN, the best at each charge that the defect held. A relaxation stops, often at its first step in the second functional, once it is predicted to gain under 4 meV more in the first or 8 meV in the second, and that gain is counted. One that runs out of steps may have up to 50 meV left. The size correction (after Kumagai and Oba) uses a static permittivity of 7.2 to 10.0 by axis.", "The 4f electrons of Nd are held in the core, so any band edge, level or trapping that they would bring is left out.", "The remaining notes are on the crystal's structure and ground state.", "The gap of a halide in r²SCAN is typically 25 to 35% too narrow, by our tests."], "caution": "Some of these results are doubtful; see the notes after them.", "structure": {"cell": {"a": 6.227, "b": 8.697, "c": 6.113}, "sites": [["K", "4c", 0.0422, 0.25, 0.4891], ["Ca", "4a", 0, 0, 0], ["F", "4c", 0.4719, 0.25, 0.5831], ["F", "8d", 0.2096, 0.5443, 0.708]], "relaxed_in": "r²SCAN", "starting_structure": "a calculated one from the Materials Project"}, "values": {"host_band_gap_eV": 8.96, "stable_charges": [1, 0, -1], "transition_levels": [{"charges": "+1/0", "above_valence_band_eV": 8.05, "below_conduction_band_eV": 0.91}, {"charges": "0/-1", "above_valence_band_eV": 8.51, "below_conduction_band_eV": 0.45}], "formation_energy_with_fermi_level_at_valence_band_top_eV": {"+1": -6.43, "0": 1.62, "-1": 10.13}, "formation_energy_with_fermi_level_in_mid_gap_eV": -1.95, "growth_for_these_energies": {"favours_the_defect": "most", "chemical_potentials_from_elements_at_0_K_eV": {"Nd": -0.57, "Ca": -1.02}, "in_equilibrium_with": ["elemental K", "solid CaF₂ from the Materials Project", "solid KF from the Materials Project", "solid KNdF₄ from the Materials Project"]}, "unpaired_electrons_outside_4f_shells": {"+1": 0, "0": 1, "-1": 0}, "capture_of_a_carrier": {"charge_before": 0, "captures": "hole", "zero_phonon_line_eV": 8.05, "relaxation_energy_eV": 2.0, "mean_phonon_energy_meV": 30, "huang_rhys_factor": 67.2, "classical_barrier_to_nonradiative_capture_eV": 4.58, "emission_peak_if_radiative_eV": 6.05, "emission_width_at_300_K_eV": 0.8}}, "ground_state": {"method": "r²SCAN", "program": "our DFT code", "energy_above_hull_meV_per_atom": 1, "magnetic_order": "none"}, "notes_on_the_results": {"notes": ["Aligned by the mean electrostatic potential, HSE06's valence-band top lies 1.04 eV below r²SCAN's, and its conduction-band bottom 0.26 eV above r²SCAN's, whose gap is 7.66 eV with the supercell's settings. Unless it is said below, a deep level stays put while those edges move, so its depth changes by that edge's shift.", "At a charge of +1, it has 6 F at 2.27 Å, where Ca had 6 F at 2.24 Å. At a charge of 0, with one unpaired electron and 70% of the atoms' spin on one Nd and one K, it has 6 F at 2.28 to 2.35 Å, where Ca had 6 F at 2.24 Å, and one F atom has moved 1.3 Å off its site. At a charge of −1, it has 6 F at 2.30 to 2.40 Å, where Ca had 6 F at 2.24 Å, and one F atom has moved 1.5 Å off its site.", "These energies put the crystal 1 meV per atom above its competing phases of other formulas, which is within the functional's error, so it is taken as level with them, which narrows the chemical potentials' range or fixes them.", "At a charge of 0 the defect can capture a hole from the valence-band top, which frees 8.05 eV. The atoms then move, by 8.4 amu^½ Å in mass-weighted distance, and give 2.00 eV to phonons, so the emission peaks at 6.05 eV. Of that relaxation, 0.62 eV is the correction for the cell's size, mostly for the ions' polarisation beyond it. The motion and its forces are only those within the cell. By the forces that set off that motion, the phonons' mean energy is 30 meV, and so the Huang–Rhys factor is 67. That makes the band 0.57 eV wide at half its height in the cold, and 0.80 eV at 300 K. The two states' parabolas cross 4.6 eV up, which is the classical barrier to capture without light. Any error in HSE06's gap passes into these energies. Stiff modes rule the phonons' mean energy, so the Huang–Rhys factor is a lower bound. This isn't the light of a transition within Nd's own d or f shells, which wasn't calculated. The hole is taken from its band's edge, though by this method it first traps itself in this crystal, by 1.85 eV, which would lower the zero-phonon line by as much. In our tests in GaN, this method's emission peaks were 0.15 to 0.9 eV too low.", "F₂ is taken as no richer than at 1000 K and 1 bar, and all else is at 0 K. With the Fermi level less than 6.43 eV above the valence-band top its energy is below zero, so it would form until it had pushed the Fermi level back.", "By this method, the last electron at a charge of −1 is bound hardly more deeply, if at all, than one that traps itself in the perfect crystal, which gains 0.39 eV with its self-interaction avoided. So it may belong or pass to the host, and that charge may not be stable. Only the nearest neighbours are listed, so longer bonds may be left out. HSE06 often makes so wide a gap too narrow, by a few tenths of an eV or, in the widest, by over 2 eV, so levels may lie further from one edge or both than is given, and one just inside the true gap may be missed. The edges' error also passes into the formation energies of charged states, and of those with a shallow or localised carrier.", "The remaining notes are on the crystal's structure and ground state.", "Learned potentials relaxed some other structures of this formula and put them higher, and DFT didn't calculate them, so one may still be lower."]}, "run_times": {"this_property": ["Our DFT code, r²SCAN single point (20 atoms, 36 k-points): 8 s on 4 vCPUs (AMD EPYC).", "Our DFT code, HSE06 single point with band energies (20 atoms, 3×3×3 k-mesh, bands at 2 k-points): 80 s on 16 vCPUs (AMD EPYC).", "Our DFT code, r²SCAN single point with band energies (20 atoms, 64 k-points, bands at 4 k-points): 18 s on 4 vCPUs (AMD EPYC).", "Our DFT code, r²SCAN DFPT Γ-point phonons, permittivity and Born charges with their ground state (20 atoms, 36 k-points, further k-points of its own for the field's response): 34 s on 16 vCPUs (AMD EPYC).", "pydefect, finite-size charge corrections, 13 runs: 2 to 3 s each on 4 vCPUs, summing to 29 s.", "Its runs, timed or not, include those on the perfect crystal, and any on an element, but not those behind its hull of competing phases."]}}